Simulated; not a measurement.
{"series": "Binding of L, with a charge of 0, to give Pb(II) with 1 × L, at a net charge of +2", "what_changes": "the ligand L", "about": "These values are gathered from the members' own records, and the series may have further members that aren't given here. A pair of members is compared in the methods that have both. The methods disagree on it if two put it in opposite orders, each by more than any stated margin, and it's otherwise too close to tell if one is within that margin. Signs are counted likewise. A percentage is null where the mean size is within the margin. Agreement between methods doesn't show that they're right.", "quantities": [{"quantity": "log₁₀ K of binding, with 12 outer waters", "methods_and_checks": ["Single points in def2-TZVPD and SMD water, with any CCSD(T) in a local approximation (DLPNO) and near its basis limit, on B3LYP-D4's structures and vibrations of the lowest forms that a learned potential proposed, at 25 °C. Any CCSD(T) has ωB97M-V's outer waters. All methods share their arrangements, which scatter by about 6 kJ/mol a solute, so small differences between members may be chance. Against 553 binding constants that were measured, or follow from measured constants, ωB97M-V's values with 12 outer waters were 2.5 powers of ten off on average (50% of their mean size), with a mean error of +1.8. The other methods' average misses were: PBE0-D3(BJ) 3.3, r²SCAN-D4 2.9, CCSD(T) 2.5 (on 131). Between like-charged cases that differ only in the ion or the ligand, the 2741 changes were off by 67% of their measured mean size, and 92% of the 1754 of a power of ten or more had the right sign. Within one oxidation state, the 2708 changes were off by 67% of their measured mean size, and 92% of the 1736 of a power of ten or more had the right sign. The check of ωB97M-V, whose marks were 2 powers of ten, 50% and 85%, was missed."], "members": [{"member": "1,2,4-triazole, as C₂H₃N₃", "note": "[Pb(H₂O)₆]²⁺ + C₂H₃N₃ ⇌ [Pb(C₂H₃N₃)(H₂O)₅]²⁺ + H₂O.", "ωB97M-V": 2.9, "PBE0-D3(BJ)": 0.5, "r²SCAN-D4": 1.5}, {"member": "ammonia, as NH₃", "note": "[Pb(H₂O)₆]²⁺ + NH₃ ⇌ [Pb(NH₃)(H₂O)₅]²⁺ + H₂O.", "ωB97M-V": 3.7, "PBE0-D3(BJ)": 3.3, "r²SCAN-D4": 3.5}, {"member": "benzotriazole, as C₆H₅N₃", "note": "[Pb(H₂O)₆]²⁺ + C₆H₅N₃ ⇌ [Pb(C₆H₅N₃)(H₂O)₄]²⁺ + 2 H₂O.", "ωB97M-V": 0.9, "PBE0-D3(BJ)": 0.6, "r²SCAN-D4": 0.6}, {"member": "ethanolamine, as C₂H₇NO", "note": "[Pb(H₂O)₆]²⁺ + C₂H₇NO ⇌ [Pb(C₂H₇NO)(H₂O)₃]²⁺ + 3 H₂O. Its record lists a doubt.", "ωB97M-V": 3.3, "PBE0-D3(BJ)": 3.1, "r²SCAN-D4": 2.4}, {"member": "hydroxylamine, as NH₂OH", "note": "[Pb(H₂O)₆]²⁺ + NH₂OH ⇌ [Pb(NH₂OH)(H₂O)₅]²⁺ + H₂O.", "ωB97M-V": 3.2, "PBE0-D3(BJ)": 3.1, "r²SCAN-D4": 3.8}, {"member": "imidazole, as C₃H₄N₂", "note": "[Pb(H₂O)₆]²⁺ + C₃H₄N₂ ⇌ [Pb(C₃H₄N₂)(H₂O)₃]²⁺ + 3 H₂O.", "ωB97M-V": 3.4, "PBE0-D3(BJ)": 3.0, "r²SCAN-D4": 2.7}, {"member": "pyrazole, as C₃H₄N₂", "note": "[Pb(H₂O)₆]²⁺ + C₃H₄N₂ ⇌ [Pb(C₃H₄N₂)(H₂O)₅]²⁺ + H₂O.", "ωB97M-V": 2.7, "PBE0-D3(BJ)": 1.0, "r²SCAN-D4": 1.4}], "agreement": {"margin": 0.5, "all methods": {"on_each_member's_sign": {"agree": 6, "disagree": 0, "too_close_to_tell": 1}, "on_each_pair's_order": {"agree": 8, "disagree": 0, "too_close_to_tell": 13}}, "PBE0-D3(BJ) against ωB97M-V": {"on_each_member's_sign": {"agree": 6, "disagree": 0, "too_close_to_tell": 1}, "on_each_pair's_order": {"agree": 8, "disagree": 0, "too_close_to_tell": 13}, "mean_difference": -0.786, "mean_absolute_difference_as_percent_of_the_mean_size": 27.4, "mean_absolute_difference_in_changes_between_members_as_percent_of_their_mean_size": 98.0}, "r²SCAN-D4 against ωB97M-V": {"on_each_member's_sign": {"agree": 7, "disagree": 0}, "on_each_pair's_order": {"agree": 10, "disagree": 0, "too_close_to_tell": 11}, "mean_difference": -0.6, "mean_absolute_difference_as_percent_of_the_mean_size": 26.9, "mean_absolute_difference_in_changes_between_members_as_percent_of_their_mean_size": 86.3}}}, {"quantity": "log₁₀ K of binding, with no outer waters", "methods_and_checks": ["Single points in def2-TZVPD and SMD water, with any CCSD(T) in a local approximation (DLPNO) and near its basis limit, on B3LYP-D4's structures and vibrations of the lowest forms that a learned potential proposed, at 25 °C. Each species' form was chosen by ωB97M-V, allowing for outer waters, and so needn't be its lowest without them, or in another method. Against 553 binding constants that were measured, or follow from measured constants, ωB97M-V's values with no outer waters were 9.3 powers of ten off on average (185% of their mean size), with a mean error of +9.3. The other methods' average misses were: PBE0-D3(BJ) 10.0, r²SCAN-D4 10.1, LC-ωPBE-D3(BJ) 10.4, CCSD(T) 9.1 (on 188). Between like-charged cases that differ only in the ion or the ligand, the 2741 changes were off by 121% of their measured mean size, and 93% of the 1754 of a power of ten or more had the right sign. Within one oxidation state, the 2708 changes were off by 120% of their measured mean size, and 93% of the 1736 of a power of ten or more had the right sign. The check of ωB97M-V, whose marks were 2 powers of ten, 50% and 85%, was missed."], "members": [{"member": "1,2,4-triazole, as C₂H₃N₃", "note": "[Pb(H₂O)₆]²⁺ + C₂H₃N₃ ⇌ [Pb(C₂H₃N₃)(H₂O)₅]²⁺ + H₂O.", "ωB97M-V": -1.2, "PBE0-D3(BJ)": -0.9, "r²SCAN-D4": -1.5, "LC-ωPBE-D3(BJ)": -0.4, "CCSD(T)": -0.9}, {"member": "ammonia, as NH₃", "note": "[Pb(H₂O)₆]²⁺ + NH₃ ⇌ [Pb(NH₃)(H₂O)₅]²⁺ + H₂O.", "ωB97M-V": 3.5, "PBE0-D3(BJ)": 4.4, "r²SCAN-D4": 3.8, "LC-ωPBE-D3(BJ)": 4.3, "CCSD(T)": 3.6}, {"member": "benzotriazole, as C₆H₅N₃", "note": "[Pb(H₂O)₆]²⁺ + C₆H₅N₃ ⇌ [Pb(C₆H₅N₃)(H₂O)₄]²⁺ + 2 H₂O.", "ωB97M-V": -1.6, "PBE0-D3(BJ)": -0.3, "r²SCAN-D4": -1.8, "LC-ωPBE-D3(BJ)": 0.0, "CCSD(T)": -0.8}, {"member": "ethanolamine, as C₂H₇NO", "note": "[Pb(H₂O)₆]²⁺ + C₂H₇NO ⇌ [Pb(C₂H₇NO)(H₂O)₄]²⁺ + 2 H₂O. Its record lists a doubt.", "ωB97M-V": 5.5, "PBE0-D3(BJ)": 6.2, "r²SCAN-D4": 5.5, "LC-ωPBE-D3(BJ)": 6.8, "CCSD(T)": 6.3}, {"member": "hydroxylamine, as NH₂OH", "note": "[Pb(H₂O)₆]²⁺ + NH₂OH ⇌ [Pb(NH₂OH)(H₂O)₅]²⁺ + H₂O.", "ωB97M-V": 0.5, "PBE0-D3(BJ)": 1.4, "r²SCAN-D4": 1.6, "LC-ωPBE-D3(BJ)": 1.0, "CCSD(T)": 0.7}, {"member": "imidazole, as C₃H₄N₂", "note": "[Pb(H₂O)₆]²⁺ + C₃H₄N₂ ⇌ [Pb(C₃H₄N₂)(H₂O)₃]²⁺ + 3 H₂O.", "ωB97M-V": 3.3, "PBE0-D3(BJ)": 4.2, "r²SCAN-D4": 2.5, "LC-ωPBE-D3(BJ)": 5.5, "CCSD(T)": 4.6}, {"member": "pyrazole, as C₃H₄N₂", "note": "[Pb(H₂O)₆]²⁺ + C₃H₄N₂ ⇌ [Pb(C₃H₄N₂)(H₂O)₄]²⁺ + 2 H₂O.", "ωB97M-V": 0.0, "PBE0-D3(BJ)": 0.8, "r²SCAN-D4": -0.6, "LC-ωPBE-D3(BJ)": 1.4, "CCSD(T)": 0.7}], "agreement": {"margin": 0.5, "all methods": {"on_each_member's_sign": {"agree": 3, "disagree": 1, "too_close_to_tell": 3}, "on_each_pair's_order": {"agree": 18, "disagree": 1, "too_close_to_tell": 2}}, "PBE0-D3(BJ) against ωB97M-V": {"on_each_member's_sign": {"agree": 4, "disagree": 0, "too_close_to_tell": 3}, "on_each_pair's_order": {"agree": 18, "disagree": 0, "too_close_to_tell": 3}, "mean_difference": 0.829, "mean_absolute_difference_as_percent_of_the_mean_size": 37.2, "mean_absolute_difference_in_changes_between_members_as_percent_of_their_mean_size": 10.3}, "r²SCAN-D4 against ωB97M-V": {"on_each_member's_sign": {"agree": 5, "disagree": 0, "too_close_to_tell": 2}, "on_each_pair's_order": {"agree": 18, "disagree": 0, "too_close_to_tell": 3}, "mean_difference": -0.0714, "mean_absolute_difference_as_percent_of_the_mean_size": 21.2, "mean_absolute_difference_in_changes_between_members_as_percent_of_their_mean_size": 22.9}, "LC-ωPBE-D3(BJ) against ωB97M-V": {"on_each_member's_sign": {"agree": 3, "disagree": 0, "too_close_to_tell": 4}, "on_each_pair's_order": {"agree": 18, "disagree": 0, "too_close_to_tell": 3}, "mean_difference": 1.23, "mean_absolute_difference_as_percent_of_the_mean_size": 55.1, "mean_absolute_difference_in_changes_between_members_as_percent_of_their_mean_size": 21.5}, "CCSD(T) against ωB97M-V": {"on_each_member's_sign": {"agree": 5, "disagree": 0, "too_close_to_tell": 2}, "on_each_pair's_order": {"agree": 18, "disagree": 0, "too_close_to_tell": 3}, "mean_difference": 0.6, "mean_absolute_difference_as_percent_of_the_mean_size": 26.9, "mean_absolute_difference_in_changes_between_members_as_percent_of_their_mean_size": 15.6}}}, {"quantity": "the product's shortest bond from the centre to that ligand, in Å", "methods_and_checks": ["B3LYP-D4 in C-PCM water, with no outer waters. Each species' form was chosen by ωB97M-V, allowing for outer waters, and so needn't be its lowest without them, or in another method."], "members": [{"member": "1,2,4-triazole, as C₂H₃N₃", "note": "In [Pb(C₂H₃N₃)(H₂O)₅]²⁺.", "B3LYP-D4": 2.461}, {"member": "ammonia, as NH₃", "note": "In [Pb(NH₃)(H₂O)₅]²⁺.", "B3LYP-D4": 2.459}, {"member": "benzotriazole, as C₆H₅N₃", "note": "In [Pb(C₆H₅N₃)(H₂O)₄]²⁺.", "B3LYP-D4": 2.617}, {"member": "ethanolamine, as C₂H₇NO", "note": "In [Pb(C₂H₇NO)(H₂O)₄]²⁺.", "B3LYP-D4": 2.471}, {"member": "hydroxylamine, as NH₂OH", "note": "In [Pb(NH₂OH)(H₂O)₅]²⁺.", "B3LYP-D4": 2.342}, {"member": "imidazole, as C₃H₄N₂", "note": "In [Pb(C₃H₄N₂)(H₂O)₃]²⁺.", "B3LYP-D4": 2.414}, {"member": "pyrazole, as C₃H₄N₂", "note": "In [Pb(C₃H₄N₂)(H₂O)₄]²⁺.", "B3LYP-D4": 2.492}]}]}